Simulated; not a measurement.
{"formula": "Ga3AlSb4", "space_group": "P-43m", "property": "large polarons", "method": {"name": "r²SCAN+rVV10, by Fröhlich's model and Feynman's solution of it, from the band masses, the Born charges and the vibrations at Γ, with the response to a field in r²SCAN", "program": "dft", "known_error": "In our tests on six simple semiconductors and halides, the electrons' coupling lay within 20% of the value that follows from measurements in five (listed by Devreese, arXiv:cond-mat/0004497) and was half of it in CuCl (whose measured phonon we took from memory), and holes, edges of d or f bands and compounds of Pb, Bi or Po weren't tested."}, "notes": ["Spin–orbit coupling is left out. Where the edge is made of the p, d or f levels of Sb, it can change a mass severalfold, and the other values change with the mass.", "Masses are in electron masses, at the polar phonons' energy from each band edge, and α is the Fröhlich coupling. The model leaves out short-range forces, which can trap a carrier whatever its α.", "The remaining notes are on the crystal's structure and ground state.", "Without spin–orbit coupling, a narrow gap in r²SCAN+rVV10 of a compound of Sb, Te, Hg or Tl can be too wide as well as too narrow.", "With spin–orbit coupling a gap in r²SCAN+rVV10 is usually too narrow, so it needn't be nearer the real one than the gap without."], "caution": "Some of these results are doubtful; see the notes after them.", "values": {"electron_frohlich_coupling": null, "electron_polaron_binding_meV": null, "electron_polaron_mass_m_e": null, "hole_frohlich_coupling": 0.069, "hole_polaron_binding_meV": 2.1, "hole_polaron_mass_m_e": 0.32, "mean_longitudinal_polar_phonon_meV": 30}, "structure": {"cell": {"a": 6.119}, "sites": [["Ga", "3c", 0, 0.5, 0.5], ["Al", "1a", 0, 0, 0], ["Sb", "4e", 0.2507, 0.2507, 0.2507]], "relaxed_in": "r²SCAN+rVV10", "starting_structure": "an ordered model of a disordered alloy, made by putting other elements into a structure from the Materials Project or the Crystallography Open Database and relaxing it with the learned potential PET-OMat"}, "ground_state": {"method": "r²SCAN+rVV10", "program": "dft", "energy_above_hull_meV_per_atom": 2, "magnetic_order": "none"}, "notes_on_the_results": {"notes": ["ε∞ is 13.64 and ε₀ is 14.8, and 1/ε∞ − 1/ε₀, as a mean over directions, is 0.00582. The longitudinal polar modes that screen most lie between 28 and 40 meV.", "Electrons, at R: the conductivity mass is 0.15, and α uses ⟨√m⟩² = 0.15, over 3 bands. Summed over the polar modes, α is 0.05, and with a mean phonon of 30 meV the length √(ħ/2mω) is 29.4 Å. The polaron is bound by 1.4 meV, and its mass is 0.15. By direction and band, the masses run from about 0.089 to 0.35 or more, so one mass stands for them only roughly. None of these numbers for the electrons counts as a value, since in r²SCAN+rVV10 another valley at Γ, or a flat stretch of the band, lies within 0.05 eV of their edge, and the model leaves that out.", "Holes, at Γ: the conductivity mass is 0.31, and α uses ⟨√m⟩² = 0.31, over 3 bands. Summed over the polar modes, α is 0.07, and with a mean phonon of 30 meV the length √(ħ/2mω) is 20.2 Å. The polaron is bound by 2.1 meV, and its mass is 0.32. With the band's anisotropy, the coupling is taken to add to the polaron's mass as α = 0.08 would in a round band. By direction and band, the masses run from about 0.039 to 1.6 or more, so one mass stands for them only roughly.", "With so narrow a calculated gap, ε∞ and a light band's mass can be far off, and the polarons' values with them."]}, "run_times": {"this_property": ["r²SCAN+rVV10 finite-difference Γ-point phonons with their ground state (8 atoms, 256 k-points): 52 s on 16 vCPUs (AMD EPYC).", "r²SCAN DFPT permittivity and Born charges with their ground state (8 atoms, 256 k-points, 256-point k-mesh for the density and further k-points of its own for the field's response): 25 s on 16 vCPUs (AMD EPYC).", "r²SCAN+rVV10 single point with band energies, 4 runs (8 atoms, 5×5×5 k-mesh): from 7 s (bands at 2 k-points) to 19 s (bands at 49 k-points) on 4 vCPUs (Intel Xeon), summing to 51 s.", "Together these used 24 vCPU-minutes."]}}